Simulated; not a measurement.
{"formula": "Mg3GaAs3", "space_group": "Pnma", "property": "relaxed structure and formation energy", "method": {"name": "r²SCAN", "program": "dft", "known_error": "On compounds other than oxides and halides in our tests, it missed measured formation enthalpies by 0.06 eV per atom and volumes by 1.6% on average. Its competing phases and elements may have used any of our builds. Put on one zero, their energies agreed within 0.13 meV per atom in nine of ten, but about one magnetic run in fifty ended in another state."}, "notes": ["A learned potential took the relaxation's first steps, and DFT finished it. No distortion of lower symmetry was looked for, except any that an order of spins or orbitals brings, so the crystal may be unstable against one.", "The hull is built from a list of measured and predicted phases of these elements, in the same method. Most of those were relaxed by a learned potential and then loosely by DFT, which in a few left the potential's cell as it was.", "A label such as Mg1 counts that element's sites, in the structure's order.", "Our list of phases has no other structure of this formula, so none was compared."], "values": {"formation_energy_eV_per_atom": -0.581, "energy_above_hull_meV_per_atom": 115, "cohesive_energy_eV_per_atom": 2.95, "band_gap_eV": 0.72, "gap_is_direct": true, "least_direct_gap_eV": 0.72, "density_g_per_cm3": 4.33, "volume_Å3_per_atom": 20.12, "magnetic_order": "none", "dimensions_of_bonding": 3, "is_polar": false, "nearest_neighbours_Å": {"Ga–As": 2.46, "Mg–As": 2.61}, "neighbours": {"Mg1": "5 As (2 at 2.72 and 3 at 2.79 Å) [MgAs₅ square pyramid]", "Mg2": "5 As (1 at 2.61, 2 at 2.76 and 2 at 2.86 Å) and 2 Ga at 3.03 Å", "Mg3": "6 As at 2.76 to 2.94 Å [MgAs₆ octahedron, angles 84 to 94°]", "Ga": "4 As (2 at 2.46, 1 at 2.50 and 1 at 2.51 Å) and 2 Mg at 3.03 Å [GaAs₄ tetrahedron, angles 99 to 119°]", "As1": "2 Ga at 2.46 Å and 4 Mg (1 at 2.61, 1 at 2.82 and 2 at 2.94 Å)", "As2 and As3": "1 Ga at 2.50 to 2.51 Å and 6 Mg at 2.72 to 2.88 Å"}, "shortest_distances_of_other_pairs_Å": {"Mg–Mg": 3.31, "Ga–Ga": 3.92}, "lowest_mixture_of_other_formulas": [{"formula": "Mg3As2", "space_group": "Ia-3", "share_of_atoms": 0.714, "formation_energy_eV_per_atom": -0.794, "structure_is_from": "the Materials Project"}, {"formula": "GaAs", "space_group": "F-43m", "share_of_atoms": 0.286, "formation_energy_eV_per_atom": -0.454, "structure_is_from": "the Materials Project"}], "energy_above_that_mixture_meV_per_atom": 115}, "structure": {"cell": {"a": 11.072, "b": 3.917, "c": 12.992}, "sites": [["Mg", "4c", 0.0564, 0.25, 0.0982], ["Mg", "4c", 0.258, 0.25, 0.2869], ["Mg", "4c", 0.3344, 0.25, 0.0054], ["Ga", "4c", 0.0592, 0.25, 0.7013], ["As", "4c", 0.0443, 0.25, 0.3719], ["As", "4c", 0.1136, 0.25, 0.8888], ["As", "4c", 0.2676, 0.25, 0.6276]], "relaxed_in": "r²SCAN", "before_relaxation": {"source": "a guess, made by putting other elements into another crystal's structure, and relaxing or resizing it with learned potentials", "space_group": "Pnma", "cell": {"a": 11.096, "b": 3.928, "c": 12.991}, "sites": [["Mg", "4c", 0.0555, 0.25, 0.0976], ["Mg", "4c", 0.2571, 0.25, 0.2875], ["Mg", "4c", 0.3352, 0.25, 0.0076], ["Ga", "4c", 0.0576, 0.25, 0.7005], ["As", "4c", 0.0447, 0.25, 0.3731], ["As", "4c", 0.1136, 0.25, 0.8879], ["As", "4c", 0.268, 0.25, 0.6292]]}}, "notes_on_the_results": {"notes": ["Through its 5 As, Mg1 shares a face with 1 Mg, edges with 6 Mg, and corners with 10 Mg (Mg–As–Mg 124 to 154°) and 5 Ga. Through its 5 As, Mg2 shares edges with 7 Mg and 2 Ga, and corners with 9 Mg (Mg–As–Mg 126 to 171°) and 2 Ga. Through its 6 As, Mg3 shares a face with 1 Mg, edges with 7 Mg and 3 Ga, and corners with 7 Mg (Mg–As–Mg 124 to 171°) and 3 Ga. Through its 4 As, Ga shares edges with 5 Mg, and corners with 10 Mg and 2 Ga (Ga–As–Ga 106°).", "The formation energy is relative to hcp Mg, α-Ga and black As (not its usual form).", "The relaxed crystal is itself among the listed phases, one built by analogy with a form of Ca₃GaAs₃.", "No moments survive from a start with parallel spins.", "The band gap is direct, at Γ.", "At its size, the gap in r²SCAN is typically 20 to 40% too narrow, by our tests, and can be under half the real one."]}, "run_times": {"relaxation_and_ground_state": ["The learned potential PET-MAD, first guess at the structure, which DFT may not use (28 atoms): 11 s on 4 vCPUs (AMD EPYC).", "r²SCAN single point (28 atoms, 20 k-points, spin-polarised): 33 s on 4 vCPUs (Intel Xeon).", "r²SCAN single point (28 atoms, 84 k-points): 9 s on 16 vCPUs (AMD EPYC).", "r²SCAN relaxation (28 atoms, 40 k-points, 6 steps): 33 s on 16 vCPUs (Intel Xeon).", "r²SCAN single point with band energies, 2 runs (28 atoms, 48 k-points): 7 s (bands at 4 k-points) and 29 s (bands at 77 k-points) on 16 vCPUs.", "Together these used 24 vCPU-minutes."]}}